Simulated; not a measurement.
{"formula": "LaNiSi", "space_group": "P6_3/mmc", "property": "optical response and colour of a metal", "method": {"name": "r²SCAN", "program": "dft", "known_error": "In our tests on 21 metals, its reflectance near 633 nm missed the measured one by 4 percentage points in the median, but by 19 to 28 in copper, TiN and AuAl₂, and in an earlier test by 38 in VN."}, "notes": ["The spectrum is that of independent particles, without local fields or spin–orbit coupling. The free electrons' damping isn't calculated, but taken as 0.1 eV. The transitions between bands are smeared by 0.1 eV, and their lifetimes, which would smooth peaks and dips, are left out.", "A reflectance is a flat surface's at normal incidence, and the colour is that of its mirror reflection in daylight. They and ε are means over polarisations. The film is free-standing and has that mean ε, and the sunlight is AM1.5G. The sphere is far smaller than the wavelength, and a value for a range is a mean over photon energy. The dip is the lowest clear local minimum from 390 to 750 nm, and its place is only rough.", "r²SCAN misplaces the f levels of La, so the transitions from or to them are unreliable.", "The lowest plasmon is taken as the first energy at which ε₁ rises through zero with an ε₂ under 2, or under 5 if that zero is sharp. The strongest peak of energy loss can lie far higher. Over 8 eV ε₁ often grazes zero, so the plasmon can be many eV wide, and another zero could have counted. Its energy hasn't been tested against measurement."], "caution": "The crystal's structure or ground state is in some doubt; see the notes after the results.", "structure": {"cell": {"a": 4.033, "c": 8.767}, "sites": [["La", "2a", 0, 0, 0], ["Ni", "2c", "1/3", "2/3", 0.25], ["Si", "2d", "1/3", "2/3", 0.75]], "relaxed_in": "r²SCAN", "starting_structure": "a calculated one from the Alexandria database"}, "values": {"unscreened_plasma_energy_of_free_electrons_eV": 4.24, "least_unscreened_plasma_energy_over_polarisations_eV": 2.44, "polarisation_of_plasmon_and_onset": "across c", "lowest_plasmon_eV": 13.74, "interband_onset_eV": null, "reflectance_percent": {"450 nm": 45, "550 nm": 48, "633 nm": 45, "650 nm": 46}, "permittivity_at_633_nm": {"ε1": -0.05, "ε2": 12}, "dip_in_reflectance": {"wavelength_nm": 630, "reflectance_percent": 45}, "interband_ε2": {"0.5 eV": 51, "0.75 eV": 60, "1 eV": 35, "1.25 eV": 20, "1.5 eV": 16, "2 eV": 12, "3 eV": 8.9, "5 eV": 7.2}, "plasmonic_quality_−ε1/ε2_at_633_nm": 0.0, "colour_CIELAB": {"L*": 74, "a*": 0, "b*": 3, "C*": 3}, "sunlight_absorbed_by_an_opaque_piece_percent": 41, "daylight_through_a_10_nm_film_percent": 36, "width_of_hyperbolic_range_eV": 0.0, "absorption_of_a_small_sphere_in_water_um2_per_um3": {"400 to 700 nm": 24, "700 to 1350 nm": 5.8}, "mean_interband_ε2_from_800_to_2500_nm": 37}, "ground_state": {"method": "r²SCAN", "program": "dft", "energy_above_hull_meV_per_atom": 33, "magnetic_order": "none"}, "notes_on_the_results": {"notes": ["The free electrons' plasma energy is 4.24 eV (4.9 across c and 2.4 along c). The plasmon is given for light polarised across c, where the crystal conducts best. That polarisation's ε₁ first rises through zero at 4.18 eV, but with an ε₂ of 4.6 that is too damped to count as a plasmon. With such a loss a zero counts only if its width is under a fifth of its energy, and this one's width is 0.86 eV. The lowest zero that is sharp, or has little loss, is the plasmon at 13.74 eV.", "Up to 8 eV, the mean ε₂ of the transitions between bands has local peaks of 64 at 0.7 eV, 7.8 at 4.8 eV and 7.2 at 6.7 eV. For light polarised across c, the ε₂ of the transitions between bands is already over 1 at 0.3 eV, the lowest energy that is looked at, so no onset is given. A clear window, in which it stays under 1 just above the plasmon, is looked for only where the plasmon lies under 5 eV.", "At 633 nm, by axis, ε is −0.90 + 9.3i across c and 1.7 + 17i along c. Depending on the polarisation, it reflects 43% across c and 49% along c, a contrast of 6 points.", "Between 0.5 and 5 eV, a small sphere of it in water absorbs with its most prominent peak at 4.12 eV, where its cross-section for each volume is 56 μm² per μm³ and ε is −0.60 + 5.0i for the polarisation that absorbs most. The sphere's plasmon needs ε₁ near −3.5 and a small ε₂.", "From 5.16 eV to 6.40 eV, ε₁ is negative for one polarisation and positive for another, and that is the widest of several such stretches. But to count as hyperbolic it has to be larger in size than ε₂ in both, and no such range is 0.05 eV wide. Within that stretch it comes nearest at 6.00 eV, where ε is −0.94 + 5.4i across c and 1.6 + 7.7i along c.", "The remaining notes are on the crystal's structure and ground state.", "The crystal lies 33 meV per atom above another structure of this formula, one from Alexandria in space group P2_13.", "Another structure of this formula, one from the Materials Project in space group I4_1md, lies 7 meV per atom below the crystal."]}, "run_times": {"this_property": ["r²SCAN single point with independent-particle optics (6 atoms, 605 k-points, 104 bands, k·p interpolation between the k-points): 53 s on 4 vCPUs (Intel Xeon)."]}}